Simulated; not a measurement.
{"formula": "Y4GaSb", "space_group": "C2/c", "property": "orbital make-up of the electronic states", "method": {"name": "r²SCAN, with Löwdin's projections of the states", "program": "our DFT code", "known_error": "In our tests on 61 crystals, our DFT code and VASP agreed within 0.05 eV on a centre and 1 point on a share nine times in ten, but another choice of orbitals often changes a share by 10 to 60% of itself, and typically moves a centre by 0.1 eV, or by 0.3 for an early metal's d and 0.7 for a metal's p."}, "notes": ["Our DFT code projects the states on free atoms' orbitals, made orthogonal by Löwdin's method, and our own script averages over energy, so counts and shares are approximate.", "A shell's centre is the mean energy of the middle 80% of its filled states, over all its element's atoms, and its marks are the means around their 10% and 90% points. Its count includes its share of the bonds, so a formally empty shell has one too.", "Energies are from the Fermi level, and states are counted down to −17 eV. A shell may have gaps between its marks, so its centre is a mean and needn't be a level. Weight in a distant band can pull a mark far out, and the centre too.", "Densities of states are of both spins, and are converged to about 5%, except beside narrow peaks and in dips. Those at the Fermi level are averaged over about 0.1 eV, so beside a steep edge they take in its tail.", "The rest of the states lies in shells that aren't named, such as most elements' outer s, or in no orbital, as between the atoms. Most metals' empty p shells aren't projected on, so their neighbours' counts and shares take in part of that weight.", "The d shell of Y is wide enough to take in part of the neighbours' states, so its weight in the filled states and at the Fermi level can be too high.", "These states are calculated without spin–orbit coupling, which would split Sb 5p.", "The remaining notes are on the crystal's structure and ground state.", "r²SCAN can give a metal moments that are too large, or that the real one lacks, and can choose the wrong order."], "structure": {"cell": {"a": 9.088, "b": 13.577, "c": 6.38, "beta": 119.56}, "sites": [["Y", "8f", 0.1162, 0.1809, 0.0844], ["Y", "8f", 0.2057, 0.4279, 0.2962], ["Ga", "4e", 0, 1.0002, 0.25], ["Sb", "4e", 0, 0.6238, 0.25]], "relaxed_in": "r²SCAN", "starting_structure": "a calculated one from the Alexandria database"}, "values": {"filled_shells": {"Y 4d": {"electrons_per_atom": 2.0, "centre_eV": -1.57, "lower_mark_eV": -5.1, "upper_mark_eV": -0.3}, "Ga 4s": {"electrons_per_atom": 1.1, "centre_eV": -6.29, "lower_mark_eV": -7.3, "upper_mark_eV": -3.9}, "Ga 4p": {"electrons_per_atom": 2.5, "centre_eV": -1.73, "lower_mark_eV": -4.3, "upper_mark_eV": -0.7}, "Sb 5s": {"electrons_per_atom": 1.5, "centre_eV": -9.9, "lower_mark_eV": -10.1, "upper_mark_eV": -8.6}, "Sb 5p": {"electrons_per_atom": 3.8, "centre_eV": -3.19, "lower_mark_eV": -4.1, "upper_mark_eV": -1.7}}, "states_at_the_fermi_level_per_eV_per_atom": 0.65, "mean_states_per_eV_per_atom_in_ranges_from_the_fermi_level": {"−1.5 to 0 eV": 0.81, "−0.3 to 0 eV": 0.61, "0 to 0.3 eV": 0.76, "0 to 1.5 eV": 0.86}, "shares_at_the_fermi_level_percent": {"Y 4d": 83, "Ga 4p": 5, "Sb 5p": 2, "the rest": 9}, "states_at_the_fermi_level_per_eV_per_atom_of_its_element": {"Y 4d": 0.81, "Ga 4s": 0.012, "Ga 4p": 0.21, "Sb 5s": 0.01, "Sb 5p": 0.074}}, "ground_state": {"method": "r²SCAN", "program": "our DFT code", "energy_above_hull_meV_per_atom": 88, "magnetic_order": "ferromagnetic"}, "notes_on_the_results": {"notes": ["Within 1.5 eV of the Fermi level the density of states, per eV and atom and averaged over about 0.1 eV, is highest (1.15) at −1.05 eV. Within 1.5 eV of the Fermi level it is lowest (0.61) at −0.20 eV."]}, "run_times": {"this_property": ["Our DFT code, r²SCAN single point with density of states, 2 runs (12 atoms, 7×7×7 k-mesh, 12×12×12 k-mesh for the density of states, spin-polarised): 4.5 to 7.8 min each on 16 vCPUs (Intel Xeon)."]}}